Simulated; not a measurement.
{"formula": "MoPtSi", "space_group": "Pnma", "property": "relaxed structure and formation energy", "method": {"name": "r²SCAN", "program": "our DFT code", "known_error": "On alloys and other crystals with few anions or none in our tests, it missed measured formation enthalpies by 0.05 eV per atom and volumes by 1.5% on average. Its competing phases and elements may have used any of our builds. Put on one zero, their energies agreed within 0.13 meV per atom in nine of ten, but about one magnetic run in fifty ended in another state."}, "notes": ["A learned potential took the relaxation's first steps, and DFT finished it. No distortion of lower symmetry was looked for, except any that an order of spins or orbitals brings, so the crystal may be unstable against one.", "The values with spin–orbit coupling rest on a further run, with no atom moved. All the others leave it out. In our tests on six compounds, our DFT code and VASP differed by 0.01 eV per atom on average in the coupling's effect on the formation energy.", "The hull is built from a list of measured and predicted phases of these elements, in the same method. Most of those were relaxed by a learned potential and then loosely by DFT, which in a few left the potential's cell as it was.", "In our tests the cohesive energies of 22 transition metals missed by 0.4 eV per atom on average, and a compound carries its elements' errors in proportion.", "The states at the Fermi level are averaged over about 0.1 eV.", "The formation energy is relative to bcc Mo, fcc Pt and diamond Si.", "Our list of phases has no other structure of this formula, so none was compared."], "structure": {"cell": {"a": 6.027, "b": 3.974, "c": 7.229}, "sites": [["Mo", "4c", 0.0299, 0.25, 0.1719], ["Pt", "4c", 0.1459, 0.25, 0.5698], ["Si", "4c", 0.247, 0.25, 0.8851]], "relaxed_in": "r²SCAN", "before_relaxation": {"source": "a calculated one from the Alexandria database", "space_group": "Pnma", "cell": {"a": 6.042, "b": 4.003, "c": 7.29}, "sites": [["Mo", "4c", 0.0286, 0.25, 0.1723], ["Pt", "4c", 0.1469, 0.25, 0.5705], ["Si", "4c", 0.2467, 0.25, 0.8854]]}}, "values": {"formation_energy_eV_per_atom": -0.501, "energy_above_hull_meV_per_atom": 71, "cohesive_energy_eV_per_atom": 5.83, "band_gap_eV": 0.0, "states_at_fermi_level_per_eV_per_atom": 0.41, "unenhanced_sommerfeld_coefficient_mJ_per_K2_per_mol_of_atoms": 0.97, "density_g_per_cm3": 12.24, "volume_Å3_per_atom": 14.43, "magnetic_order": "none", "formation_energy_with_spin_orbit_eV_per_atom": -0.49, "band_gap_with_spin_orbit_eV": 0.0, "states_at_fermi_level_with_spin_orbit_per_eV_per_atom": 0.41, "dimensions_of_bonding": 3, "is_polar": false, "nearest_neighbours_Å": {"Pt–Si": 2.36, "Mo–Si": 2.45}, "neighbours": {"Mo": "5 Si (1 at 2.45, 2 at 2.63 and 2 at 2.85 Å), 6 Pt at 2.88 to 2.96 Å and 4 Mo (2 at 3.20 and 2 at 3.22 Å)", "Pt": "4 Si (1 at 2.36, 1 at 2.43 and 2 at 2.48 Å), 2 Pt at 2.84 Å and 6 Mo at 2.88 to 2.96 Å [distorted cuboctahedron]", "Si": "4 Pt (1 at 2.36, 1 at 2.43 and 2 at 2.48 Å) and 5 Mo (1 at 2.45, 2 at 2.63 and 2 at 2.85 Å)"}, "shortest_distances_of_other_pairs_Å": {"Si–Si": 3.59}, "lowest_mixture_of_other_formulas": [{"formula": "Pt2Si", "space_group": "I4/mmm", "share_of_atoms": 0.5, "formation_energy_eV_per_atom": -0.769, "structure_is_from": "the Materials Project"}, {"formula": "Mo5Si3", "space_group": "I4/mcm", "share_of_atoms": 0.333, "formation_energy_eV_per_atom": -0.399, "structure_is_from": "the Materials Project"}, {"formula": "Mo3Si", "space_group": "Pm-3n", "share_of_atoms": 0.167, "formation_energy_eV_per_atom": -0.329, "structure_is_from": "the Materials Project"}], "energy_above_that_mixture_meV_per_atom": 71}, "notes_on_the_results": {"notes": ["No lower state came from starting with parallel or opposed spins."]}, "run_times": {"relaxation_and_ground_state": ["The learned potential PET-MAD, first guess at the structure, which DFT may not use (12 atoms): 12 s on 4 vCPUs (AMD EPYC).", "Our DFT code, r²SCAN single point, 9 runs (12 atoms): from 10 s (200 k-points, light settings) to 37 s (200 k-points, spin-polarised, light settings) on 4 vCPUs (Intel Xeon), summing to 3.5 min.", "Our DFT code, r²SCAN single point, 3 runs (spin-polarised, light settings): from 16 s (12 atoms, 200 k-points) to 30 s (24 atoms, 96 k-points) on 16 vCPUs, summing to 73 s.", "Our DFT code, r²SCAN relaxation (12 atoms, 224 k-points, 7 steps): 20 s on 16 vCPUs (Intel Xeon).", "Our DFT code, r²SCAN single point with band energies (12 atoms, 240 k-points, bands at 212 k-points): 11 s on 16 vCPUs (Intel Xeon).", "Our DFT code, r²SCAN single point with density of states (12 atoms, 108 k-points, 864-point k-mesh for the density of states): 15 s on 16 vCPUs (AMD EPYC).", "Our DFT code, r²SCAN+SOC single point with density of states (12 atoms, 108 k-points, 864-point k-mesh for the density of states): 37 s on 16 vCPUs (Intel Xeon).", "Together these used 57 vCPU-minutes."]}}